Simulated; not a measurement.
{"formula": "PtGe2Te2Se2", "space_group": "C2/m", "property": "band gap", "method": {"name": "HSE06, without phonons or spin–orbit coupling, but for the values that name the coupling", "program": "dft", "known_error": "In our tests on nine compounds of Pd, Pt or Ir without moments, none an oxide, fluoride or chloride, HSE06 missed the measured gap by 0.3 eV on average, either way."}, "notes": ["HSE06's band edges were sought on its k-mesh, at points where the ground state's bands lie at or near their edges, and where its own levels pointed to a narrower gap. So a place that symmetry doesn't fix is usually taken from those bands, and is only rough.", "The change that spin–orbit coupling makes to the gap is from HSE06 made self-consistent with it.", "Coordinates of k are in the reciprocal axes of the conventional cell."], "structure": {"cell": {"a": 11.452, "b": 3.821, "c": 9.067, "beta": 116.64}, "sites": [["Pt", "2a", 0, 0, 0], ["Ge", "4i", 0.2392, 0, 0.1893], ["Te", "4i", 0.4727, 0, 0.187], ["Se", "4i", 0.1878, 0, 0.6204]], "relaxed_in": "r²SCAN+rVV10", "starting_structure": "a calculated one from the Alexandria database"}, "values": {"band_gap_eV": 0.44, "gap_type": "indirect", "valence_top_at": "near k = (0.57, 0, 0.3)", "conduction_bottom_at": "Γ", "least_direct_gap_eV": 0.51, "least_direct_gap_at": "Γ", "band_gap_with_spin_orbit_eV": 0.4, "least_direct_gap_with_spin_orbit_eV": 0.49}, "ground_state": {"method": "r²SCAN+rVV10", "program": "dft", "energy_above_hull_meV_per_atom": 61, "band_gap_eV": 0.13, "band_gap_with_spin_orbit_eV": 0.1, "magnetic_order": "none"}, "notes_on_the_results": {"notes": ["The coupling changes the ground state's gap by at most a third, and on average narrows its direct gaps by under a third of the least one, so the bands are taken not to be inverted by it."]}, "run_times": {"this_property": ["HSE06 single point with band energies, 4 runs (7 atoms): from 23 s (60 k-points, bands at 5 k-points) to 34 s (108 k-points, bands at 8 k-points) on 16 vCPUs (AMD EPYC), summing to 1.8 min.", "HSE06 single point, 2 runs (7 atoms): 45 s (60 k-points) and 77 s (108 k-points) on 16 vCPUs (AMD EPYC).", "HSE06+SOC single point with band energies, 2 runs (7 atoms, 60 k-points): 2.1 min (bands at 5 k-points) and 2.5 min (bands at 2 k-points) on 16 vCPUs (AMD EPYC).", "Together these used 2.3 vCPU-hours."]}}